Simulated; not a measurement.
{"property": "core-level binding energies and their shifts (XPS)", "surface": "hydroxylated monoclinic HfO₂(-111), with 2.3 terminal OH and 2.3 bridging OH per nm²", "species": "ZrCp(NMe2)3 ((cyclopentadienyl)tris(dimethylamido)zirconium), adsorbed whole. 1 of its N is bonded to 1 Hf of the surface. It accepts 1 hydrogen bond.", "structure_from": "r²SCAN+rVV10 in our DFT code relaxed it, after a search with a learned potential. It's the lowest structure found in which the adsorbate stays whole, and its reactions, which may lead lower, weren't searched for. In that functional it lies at -1.59 eV from the clean slab and the free adsorbate.", "series": ["Core levels after adsorption of compounds of Zr on hydroxylated monoclinic HfO₂(-111), with 2.3 terminal OH and 2.3 bridging OH per nm², changing the ligands", "Core levels after adsorption of ZrCp(NMe2)3 on hydroxylated crystalline oxides, changing the oxide", "Core levels after adsorption of ZrCp(NMe2)3 on hydroxylated HfO₂, changing its form and face", "Core levels after adsorption of ZrCp(NMe2)3 on the metals, nitrides and oxides that meet in selective deposition, changing the surface", "Core levels after adsorption of ZrCp(NMe2)3 on monoclinic HfO₂(-111), changing how the surface is ended"], "slab": "The slab was cut from the bulk crystal, with 3 trilayers, of which the lowest is held. Water was split on it, at places that were sought with the learned potential PET-MAD and ranked in r²SCAN+rVV10. Its back has the same ending, which is held too. Here its cell has 35 H, 78 O, 36 Hf, Zr, 11 C and 3 N in all, on 1.31 nm², which makes 0.76 of the added species per nm². A terminal OH can lean over to bridge two Hf at almost no change of energy, so an adsorbate can move it. On the like face of ZrO₂ every OH is bridging.", "definition": "A binding energy is the energy that takes one electron out of that atom's core shell, with the other electrons relaxed and the nuclei held, as in the main line of an X-ray photoelectron spectrum (XPS). It counts from the clean face's vacuum level, with the substrate's own lines held where they are on the clean face, as spectra are aligned in practice. A measured spectrum counts from the sample's Fermi level, and so lies several eV lower, so it's the distances between the lines here, the substrate's included, that compare with one. A shift is this line less the other, so that a positive one is a higher binding energy. Its initial-state part is the change in the depth of the shell's Kohn–Sham level without a hole, and its final-state part is the rest, which is negative where the hole is better screened. Satellites, multiplets and vibrations are left out.", "method": "Plane-wave PAW DFT in VASP 6.6.1, in r²SCAN, HSE06 and PBEsol, all on that one structure, with a cutoff of 450 eV, real-space projectors, Gaussian smearing of 0.05 eV, the Γ point, and the Coulomb kernel cut off across the vacuum. The PAW files are H, O, Hf_sv_GW, Zr_sv, C and N_GW. Each energy is the difference of two self-consistent total energies, with and without the hole (ΔSCF). The hole is spherical and has no spin, and the rest of the core is frozen. The runs have no spin. The electron leaves the slab. Our own classical correction turns the thin slab, with a hole in every cell, into a thick solid with one hole. It treats the hole as a charge in a layered dielectric (after Komsa and Pasquarello, Phys. Rev. Lett. 110, 095505, 2013), whose permittivity is the slab's own answer to a field in r²SCAN. With a hole the bands' fillings are held, with few or no empty bands, so VASP's warnings of too few bands and of their order are expected. The energy is minimised until a step gains under 3 meV, or for at most 16 steps (twice, if those still gain over 30), in PBEsol from the ground state's orbitals, and then in each other functional from the last one's. That aims at the state which grows out of the ground state, though where the hole pulls an empty level down, electrons can drift into it. Charges are Bader's, from critic2, and count the hole's own. They're only a rough guide to a shift, since a hole makes its atom's basin swell, and the border between two atoms of one element moves easily. So a species' gain of Bader electrons overstates what the hole draws from the slab, most of all where its atom is bonded to the surface. A bond here is a distance within about 0.4 Å of the sum of two covalent radii.", "scale": "The calculation gives only differences, so each functional is made to match one measured line of each element, which no shift depends on: Zr 3d5/2 at 178.8 eV from the Fermi level in zirconium (as given by the X-Ray Data Booklet), with HSE06 made to match r²SCAN on ZrCl4 gas instead; N 1s at 405.52 eV in NH3 gas (as given by Jana and Herbert, 2023); C 1s at 290.84 eV in CH4 gas (as given by Wang and Chong, 2025); Hf 4f7/2 at 14.2 eV from the Fermi level in hafnium (as given by the X-Ray Data Booklet), with HSE06 made to match r²SCAN on HfCl4 gas instead; O 1s at 539.9 eV in H2O gas (as given by Ozaki et al., 2016). ", "known_errors": "Our lab check was on OH, water and small molecules on oxides, half of them on TiO₂. r²SCAN missed 14 measured shifts between two lines of one element in one sample by 0.30 eV on average, or 11% of their mean size (HSE06 by 0.31 eV and PBEsol by 0.29 eV), and by 1.1 at most, and had the right sign in 14 of the 14 of 0.2 eV or more. It missed 4 distances between lines of unlike elements by 0.34 eV on average, or 0.16% (HSE06 by 0.26 eV and PBEsol by 0.53 eV), and by 0.5 at most. That met our own marks. It had no case like this one, with such a species on this sort of substrate, so these values' errors may be larger. A transition metal's own line in a compound is less sure: r²SCAN missed 6 measured shifts of Ti, Cr, Fe and Co between gases by 0.45 eV on average, or 18% (HSE06 by 0.30 eV). The scale of Zr and Hf is set in a metallic crystal, and carries over to other materials less well. On such scales r²SCAN's binding energies of gases were off from measurements by -0.1 to +0.1 eV for Sn, -1.2 to -0.3 eV for Ti, -1.1 to -0.3 eV for Cr, +0.3 to +0.4 eV for Fe and +0.2 to +0.9 eV for Co (at most 0.3%), and no other element was tested. A distance between such a line and another element's has that error too, and shifts between like compounds should be surer. On the molecules by which we chose the PAW files, r²SCAN's shifts differed on average from those of all-electron PySCF, whose whole core relaxes, by 0.05 eV for Zr (2%; 4 molecules; 0.05 eV in the final-state part alone), 0.04 eV for N (1%; 8 molecules; 0.02 eV in the final-state part alone), 0.05 eV for C (1%; 10 molecules; 0.03 eV in the final-state part alone), 0.04 eV for Hf (2%; 3 molecules; 0.25 eV in the final-state part alone) and 0.03 eV for O (2%; 8 molecules; 0.05 eV in the final-state part alone). In tests on a few insulators and semiconductors, a line moved by 0.03 eV on average and 0.16 at most with the holes twice as far apart, at the same coverage (21 holes, in PBEsol); by 0.03 eV on average and 0.10 at most with a thicker slab (9 holes, in PBEsol); by 0.01 eV on average and 0.08 at most with a finer k-mesh (15 holes, in PBEsol); by 0.03 eV on average and 0.13 at most with a cutoff of 600 eV and exact projectors (9 holes, in r²SCAN). Between our thin slabs of one compound, the distance of the substrate's own lines from each other varies by up to about 0.4 eV (0.7 in SrTiO₃). No shift of a surface species from a free molecule was checked against measurements, and such a one also has the error of the face's vacuum level. The lines are for this coverage, and include the field of the species in the other cells. In three PBEsol tests outside metals, a quarter of the coverage moved a line by 0.14 to 0.37 eV, or 14 to 27% of the species' change to the vacuum level. A line also depends on its structure: bonds 0.02 Å shorter moved one molecule's Hf 4f by 0.22 eV.", "substrate": {"about": "Its own lines are of a hole on one atom near the clean slab's middle, which is only 5 Å under its outermost atoms, moved by their initial-state shifts to the mean of that element's atoms there.", "binding_energy_eV": {"Hf 4f7/2": {"r²SCAN": 21.33, "HSE06": 21.31, "PBEsol": 20.97}, "O 1s": {"r²SCAN": 535.2, "HSE06": 535.2, "PBEsol": 535.35}}, "standard_deviation_of_those_atoms'_levels_in_r²SCAN_eV": {"Hf": 0.05, "O": 0.21}, "electronic_permittivity_in_the_slab's_middle_in_r²SCAN": 4.5, "change_of_the_vacuum_level_from_the_clean_face's_in_r²SCAN_eV": -1.01}, "lines": [{"line": "Zr 3d5/2", "atom": "Zr1", "which_is": "Zr in ZrCp(NMe2)3, bonded to 3 N and 5 C", "atoms_like_it_with_itself": 1, "bond_lengths_ang": {"N": [2.05, 2.06, 2.27], "C": [2.53, 2.53, 2.54, 2.55, 2.56]}, "height_over_the_clean_face's_outermost_heavy_atom_ang": 2.5, "binding_energy_eV": {"r²SCAN": 186.18, "HSE06": 186.13, "PBEsol": 185.88}, "shifts": [{"from": "free ZrCp(NMe2)3's Zr bonded to 3 N and 5 C", "eV": {"r²SCAN": 0.72, "HSE06": 0.73, "PBEsol": 0.69}, "initial-state_part_in_r²SCAN_eV": 1.59, "final-state_part_in_r²SCAN_eV": -0.87}], "in_r²SCAN": {"bader_charge_without_and_with_the_hole_e": [2.28, 2.14], "species'_gain_of_bader_electrons_with_the_hole": 0.13, "correction_for_the_hole's_images_already_included_eV": 3.03}}, {"line": "N 1s", "atom": "N2", "which_is": "N in ZrCp(NMe2)3, bonded to 2 C and Zr, and to Hf of the surface", "atoms_like_it_with_itself": 1, "bond_lengths_ang": {"C": [1.48, 1.48], "Zr": [2.27], "surface Hf": [2.41]}, "height_over_the_clean_face's_outermost_heavy_atom_ang": 0.9, "binding_energy_eV": {"r²SCAN": 403.09, "HSE06": 403.2, "PBEsol": 403.22}, "shifts": [{"from": "free ZrCp(NMe2)3's N bonded to 2 C and Zr (the mean of 3 such atoms, at 402.79 eV in r²SCAN, which lie from 402.59 to 402.92)", "eV": {"r²SCAN": 0.3, "HSE06": 0.39, "PBEsol": 0.23}, "initial-state_part_in_r²SCAN_eV": 1.32, "final-state_part_in_r²SCAN_eV": -1.02}], "in_r²SCAN": {"bader_charge_without_and_with_the_hole_e": [-1.27, -1.2], "species'_gain_of_bader_electrons_with_the_hole": 0.18, "correction_for_the_hole's_images_already_included_eV": 2.84}}, {"line": "C 1s", "atom": "C3", "which_is": "C in ZrCp(NMe2)3, bonded to 3 H and N", "atoms_like_it_with_itself": 6, "bond_lengths_ang": {"H": [1.09, 1.1, 1.1], "N": [1.45]}, "height_over_the_clean_face's_outermost_heavy_atom_ang": 2.7, "binding_energy_eV": {"r²SCAN": 290.87, "HSE06": 290.89, "PBEsol": 290.82}, "shifts": [{"from": "free ZrCp(NMe2)3's C bonded to 3 H and N", "eV": {"r²SCAN": 0.06, "HSE06": 0.09, "PBEsol": 0.02}, "initial-state_part_in_r²SCAN_eV": 0.92, "final-state_part_in_r²SCAN_eV": -0.86}], "in_r²SCAN": {"bader_charge_without_and_with_the_hole_e": [0.37, -0.72], "species'_gain_of_bader_electrons_with_the_hole": 0.09, "range_of_the_like_atoms'_initial-state_shifts_from_this_one_eV": [-0.41, 0.24], "correction_for_the_hole's_images_already_included_eV": 3.01}}, {"line": "N 1s", "atom": "N4", "which_is": "N in ZrCp(NMe2)3, bonded to 2 C and Zr", "atoms_like_it_with_itself": 2, "bond_lengths_ang": {"C": [1.45, 1.45], "Zr": [2.06]}, "hydrogen_bonds": ["accepted from O, 2.28 Å from the H"], "height_over_the_clean_face's_outermost_heavy_atom_ang": 1.9, "binding_energy_eV": {"r²SCAN": 403.11, "HSE06": 403.14, "PBEsol": 403.27}, "shifts": [{"from": "free ZrCp(NMe2)3's N bonded to 2 C and Zr (the mean of 3 such atoms, at 402.79 eV in r²SCAN, which lie from 402.59 to 402.92)", "eV": {"r²SCAN": 0.32, "HSE06": 0.33, "PBEsol": 0.28}, "initial-state_part_in_r²SCAN_eV": 1.31, "final-state_part_in_r²SCAN_eV": -0.99}], "in_r²SCAN": {"bader_charge_without_and_with_the_hole_e": [-1.28, -1.21], "species'_gain_of_bader_electrons_with_the_hole": 0.12, "range_of_the_like_atoms'_initial-state_shifts_from_this_one_eV": [0.0, 0.15], "correction_for_the_hole's_images_already_included_eV": 2.95}}, {"line": "C 1s", "atom": "C5", "which_is": "C in ZrCp(NMe2)3, bonded to H, 2 C and Zr", "atoms_like_it_with_itself": 5, "bond_lengths_ang": {"H": [1.08], "C": [1.41, 1.42], "Zr": [2.56]}, "height_over_the_clean_face's_outermost_heavy_atom_ang": 3.9, "binding_energy_eV": {"r²SCAN": 290.0, "HSE06": 290.13, "PBEsol": 290.03}, "shifts": [{"from": "free ZrCp(NMe2)3's C bonded to H, 2 C and Zr", "eV": {"r²SCAN": 0.16, "HSE06": 0.18, "PBEsol": 0.13}, "initial-state_part_in_r²SCAN_eV": 0.99, "final-state_part_in_r²SCAN_eV": -0.83}], "in_r²SCAN": {"bader_charge_without_and_with_the_hole_e": [-0.22, -1.28], "species'_gain_of_bader_electrons_with_the_hole": 0.1, "range_of_the_like_atoms'_initial-state_shifts_from_this_one_eV": [-0.15, 0.09], "correction_for_the_hole's_images_already_included_eV": 3.09}}, {"line": "Hf 4f7/2", "atom": "Hf6", "which_is": "surface Hf bonded to 6 O, and to N of the species", "atoms_like_it_with_itself": 1, "bond_lengths_ang": {"O": [2.07, 2.13, 2.17, 2.17, 2.18, 2.21], "species N": [2.41]}, "height_over_the_clean_face's_outermost_heavy_atom_ang": -1.5, "binding_energy_eV": {"r²SCAN": 21.42, "HSE06": 21.43, "PBEsol": 21.05}, "shifts": [{"from": "the substrate's own line", "eV": {"r²SCAN": 0.09, "HSE06": 0.12, "PBEsol": 0.07}, "initial-state_part_in_r²SCAN_eV": 0.11, "final-state_part_in_r²SCAN_eV": -0.02}], "in_r²SCAN": {"bader_charge_without_and_with_the_hole_e": [2.66, 2.78], "correction_for_the_hole's_images_already_included_eV": 2.6}}], "agreement_of_the_functionals": {"shifts_whose_sign_they_agree_on": 4, "shifts_whose_sign_they_disagree_on": 0, "other_shifts_within_0.1_eV_of_zero_in_one_or_more": 2, "their_mean_span": "0.07 eV, or 24% of the shifts' mean size"}, "clean_face's_top_atoms'_binding_energies_in_r²SCAN_eV": ["Hf bonded to 7 O, 1.9 Å deep: 21.28", "Hf bonded to 7 O, 2.2 Å deep: 21.59", "Hf bonded to 6 O, 1.9 Å deep: 21.52"], "structure": {"about": "In Å, with z along the outward normal. The atoms with lines are numbered, and the rest of the species and the slab's nearest atoms follow.", "cell_ang": [[11.87, 0.0, 0.0], [-4.945, 11.033, 0.0], [0.0, 0.0, 27.0]], "atoms": ["Zr1 0.00 0.00 0.00", "N2 -0.44 1.56 -1.59", "C3 -1.59 -2.78 0.21", "N4 -0.75 -1.85 -0.53", "C5 1.92 0.92 1.42", "Hf6 0.03 1.31 -3.95", "C 2.43 0.76 0.12", "C 2.45 -0.63 -0.17", "C 1.94 -1.32 0.95", "C 1.61 -0.36 1.94", "H 1.77 1.86 1.93", "H 2.76 1.55 -0.54", "H 2.77 -1.06 -1.11", "H 1.81 -2.39 1.04", "H 1.18 -0.58 2.90", "C -1.89 1.80 -1.36", "C 0.23 2.79 -1.11", "H -2.08 2.06 -0.32", "H -2.24 2.64 -1.95", "H -2.49 0.92 -1.62", "H 0.18 2.87 -0.01", "H -0.28 3.67 -1.50", "H 1.28 2.83 -1.41", "C -2.65 0.23 1.28", "N -1.24 0.51 1.56", "C -1.11 1.06 2.88", "H -3.05 -0.47 2.03", "H -3.25 1.14 1.32", "H -2.80 -0.22 0.30", "H -1.72 1.97 2.98", "H -1.47 0.36 3.65", "H -0.08 1.33 3.11", "C 0.13 -2.58 -1.41", "H -0.47 -3.25 -2.06", "H 0.81 -3.26 -0.88", "H 0.74 -1.91 -2.02", "H -2.26 -3.32 -0.47", "H -0.97 -3.53 0.73", "H -2.20 -2.27 0.95", "O 1.33 2.88 -4.32", "O 1.05 0.36 -5.55", "H -2.37 -1.18 -1.99", "O 3.19 2.82 -2.42", "O -1.72 1.33 -5.23", "O -0.87 -0.66 -3.79", "O 1.84 0.47 -3.07", "O -1.03 3.23 -3.72", "H 2.38 1.20 -2.69", "O -3.19 -1.00 -2.47", "O -1.69 -4.24 -3.64", "O 1.58 -2.11 -4.22", "H 4.08 2.78 -2.06", "Hf -0.44 -2.66 -4.38", "O -3.85 4.20 -3.10", "O -2.54 6.51 -2.46", "H -3.33 4.96 -2.73", "Hf -2.81 3.16 -4.72", "O 0.67 -4.48 -4.43", "H -3.99 -2.41 -2.73", "H -1.69 6.43 -2.01", "O -4.02 1.56 -4.17", "Hf -2.93 -0.29 -4.39", "Hf 0.23 4.72 -4.41"]}, "run_times": ["the ground state of a slab in VASP, in PBEsol and then r²SCAN and then HSE06, with its answer to a field (164 atoms): 4,962 s on 16 vCPUs (AMD EPYC).", "a core hole of a slab in VASP, in PBEsol and then r²SCAN and then HSE06, 6 runs (164 atoms): 2,870 to 3,707 s each on 16 vCPUs (AMD EPYC)."]}